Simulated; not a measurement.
{"formula": "KZnSbTe3", "space_group": "P2_1/m", "property": "Mössbauer parameters", "of": {"nucleus": "121Sb"}, "method": {"name": "r²SCAN+rVV10", "program": "dft", "known_error": "In our tests its isomer shifts missed 16 measured ones by 0.5 mm/s on average, and its quadrupole couplings missed 83 measured ones of various elements, three of them Sb's, by 10% in the median."}, "notes": ["The parameters are for atoms at rest. Velocities are for the γ ray of 37.13 keV. The coupling is eQVzz, for the ground level's tabulated quadrupole moment Q of −543 mb (Stone, IAEA, INDC(NDS)-0833, 2021).", "The isomer shift is against InSb, from the density at the nucleus by a straight line that is fitted to the measured shifts of 16 sites. In our tests that line put InSb itself at +0.47 mm/s, and not at zero. How well it ranks similar crystals hasn't been tested.", "Spin–orbit coupling is left out, which can move the gradients at and beside Sb and Te. In our tests it moved some heavy elements' by next to nothing, and Bi's in Bi₂Se₃ by over half.", "The remaining notes are on the crystal's structure and ground state.", "The gap in r²SCAN+rVV10 is typically 20 to 30% too narrow, by our tests.", "With spin–orbit coupling a gap in r²SCAN+rVV10 is usually too narrow, so it needn't be nearer the real one than the gap without."], "values": {"sites": {"Sb": {"isomer_shift_mm_per_s": -6.81, "quadrupole_coupling_mm_per_s": 2.45, "Vzz_1e21_V_per_m2": -5.6, "asymmetry": 0.27, "Vzz_axis": "towards a neighbouring Te"}}}, "structure": {"cell": {"a": 9.612, "b": 4.363, "c": 10.113, "beta": 105.76}, "sites": [["K", "2e", 0.1946, 0.25, 0.2461], ["Zn", "2e", 0.0816, 0.25, 0.6082], ["Sb", "2e", 0.6675, 0.25, 0.128], ["Te", "2e", 0.112, 0.25, 0.8759], ["Te", "2e", 0.549, 0.25, 0.8352], ["Te", "2e", 0.7948, 0.25, 0.4694]], "relaxed_in": "r²SCAN+rVV10", "starting_structure": "a calculated one from the Alexandria database"}, "ground_state": {"method": "r²SCAN+rVV10", "program": "dft", "energy_above_hull_meV_per_atom": 14, "magnetic_order": "none"}, "notes_on_the_results": {"notes": ["By Löwdin's projections, Sb's valence shell holds 1.94 s and 2.65 p electrons, of which the p orbital along the axis of Vzz holds 0.90 electrons, and the two across it 0.88 each on average. These counts move charge from anions to cations, so they compare only between sites with like neighbours, and to about 0.03 electron. In our tests an imbalance of under 0.2 electron followed the gradient poorly. In a few test crystals an s electron was worth about −19 mm/s of shift, and a p electron +1."]}, "run_times": {"this_property": ["r²SCAN+rVV10 single point with electric field gradients (12 atoms, 100 k-points): 15 s on 16 vCPUs (Intel Xeon).", "r²SCAN+rVV10 single point (12 atoms, 100 k-points): 24 s on 16 vCPUs (Intel Xeon).", "Together these used 10 vCPU-minutes."]}}